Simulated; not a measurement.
{"formula": "Rb2AuI8", "space_group": "C2/m", "property": "relaxed structure and formation energy", "method": {"name": "r²SCAN+rVV10", "program": "dft"}, "notes": ["The values with spin–orbit coupling rest on a further run, with no atom moved. All the others leave it out.", "The hull is built from a list of measured and predicted phases of these elements, in the same method. Most of those were relaxed by a learned potential and then loosely by DFT, which in a few left the potential's cell as it was.", "In our tests the cohesive energies of 22 transition metals missed by 0.4 eV per atom on average, and a compound carries its elements' errors in proportion.", "The states at the Fermi level are averaged over about 0.1 eV.", "A label such as I1 counts that element's sites, in the structure's order.", "The formation energy is relative to bcc Rb, fcc Au and solid I₂.", "Our list of phases has no other structure of this formula, so none was compared."], "caution": "Some of these results are doubtful; see the notes after them.", "structure": {"cell": {"a": 18.934, "b": 7.006, "c": 7.453, "beta": 101.16}, "sites": [["Rb", "4i", 0.2752, 0, 0.2387], ["Au", "2a", 0, 0, 0], ["I", "4i", 0.0787, 0, 0.3338], ["I", "4i", 0.1197, 0, 0.8578], ["I", "4i", 0.2921, 0, 0.7455], ["I", "4i", 0.4421, 0, 0.5911]], "relaxed_in": "r²SCAN+rVV10", "before_relaxation": {"source": "a calculated one from the Alexandria database", "space_group": "C2/m", "cell": {"a": 18.873, "b": 7.473, "c": 7.812, "beta": 98.1}, "sites": [["Rb", "4i", 0.2725, 0, 0.2351], ["Au", "2a", 0, 0, 0], ["I", "4i", 0.073, 0, 0.3161], ["I", "4i", 0.1259, 0, 0.8582], ["I", "4i", 0.2869, 0, 0.7306], ["I", "4i", 0.4366, 0, 0.5823]]}}, "values": {"formation_energy_eV_per_atom": -0.589, "energy_above_hull_meV_per_atom": 86, "cohesive_energy_eV_per_atom": 2.14, "band_gap_eV": 0.0, "states_at_fermi_level_per_eV_per_atom": 0.15, "unenhanced_sommerfeld_coefficient_mJ_per_K2_per_mol_of_atoms": 0.34, "density_g_per_cm3": 4.74, "volume_Å3_per_atom": 44.09, "magnetic_order": "none", "formation_energy_with_spin_orbit_eV_per_atom": -0.586, "band_gap_with_spin_orbit_eV": 0.0, "states_at_fermi_level_with_spin_orbit_per_eV_per_atom": 0.15, "dimensions_of_bonding": 3, "is_polar": false, "nearest_neighbours_Å": {"Au–I": 2.64, "I–I": 2.79, "Rb–I": 3.67}, "neighbours": {"Rb": "9 I at 3.67 to 4.16 Å", "Au": "4 I (2 at 2.64 and 2 at 2.68 Å) [AuI₄ square]", "I1": "1 Au at 2.64 Å and 1 Rb at 3.92 Å", "I2": "1 Au at 2.68 Å, 1 I at 3.52 Å and 3 Rb (1 at 3.67 and 2 at 4.16 Å)", "I3": "2 I at 3.26 and 3.52 Å and 4 Rb (1 at 3.73, 2 at 3.74 and 1 at 3.75 Å)", "I4": "2 I at 2.79 and 3.26 Å (172° apart) and 1 Rb at 3.70 Å"}, "lowest_mixture_of_other_formulas": [{"formula": "RbI3", "space_group": "Pnma", "share_of_atoms": 0.606, "formation_energy_eV_per_atom": -0.905, "structure_is_from": "the Materials Project"}, {"formula": "AuI3", "space_group": "P2_1/c", "share_of_atoms": 0.242, "formation_energy_eV_per_atom": -0.049, "structure_is_by_analogy": true}, {"formula": "RbAuI3", "space_group": "P2_1/c", "share_of_atoms": 0.151, "formation_energy_eV_per_atom": -0.756, "structure_is_by_analogy": true}], "energy_above_that_mixture_meV_per_atom": 86}, "notes_on_the_results": {"notes": ["DFT reaches this structure both by itself and after a learned potential has taken the relaxation's first steps. No distortion of lower symmetry was looked for, except any that an order of spins or orbitals brings, so the crystal may be unstable against one.", "The RbAuI₃ in the mixture lies 3 meV per atom below a measured form, which is in space group C2/m (COD 2206809).", "No lower state came from starting with parallel spins.", "In our runs, under 1% of the halogen-rich crystals that began from a measured structure were metals without moments. So the real crystal may distort, split its valences or take moments, and have a gap, though HSE06 seldom opened one in such a metal's own structure."], "on_the_method": {"known_error": "On compounds with a large volume per atom in our tests, it missed measured formation enthalpies by 0.06 eV per atom and volumes by 1.7% on average. Its competing phases and elements may have used any of our builds. Put on one zero, their energies agreed within 0.13 meV per atom in nine of ten, but about one magnetic run in fifty ended in another state."}}, "run_times": {"relaxation_and_ground_state": ["The learned potential PET-MAD, first guess at the structure, which DFT may not use (11 atoms): 8 s on 4 vCPUs (AMD EPYC).", "r²SCAN+rVV10 single point, 3 runs (11 atoms): from 18 s (48 k-points, light settings) to 35 s (18 k-points, spin-polarised) on 4 vCPUs (Intel Xeon), summing to 75 s.", "r²SCAN+rVV10 single point, 2 runs (11 atoms, 48 k-points, spin-polarised, light settings): 11 to 18 s each on 16 vCPUs (Intel Xeon).", "r²SCAN+rVV10 relaxation, 5 runs (11 atoms): from 24 s (36 k-points, 5 steps) to 54 s (32 k-points, spin-polarised, 10 steps) on 16 vCPUs (Intel Xeon), summing to 3.5 min.", "r²SCAN+rVV10 single point with band energies (11 atoms, 120 k-points, bands at 139 k-points): 33 s on 16 vCPUs (Intel Xeon).", "r²SCAN+rVV10 single point with density of states (11 atoms, 48 k-points, 384-point k-mesh for the density of states): 40 s on 16 vCPUs (Intel Xeon).", "r²SCAN+rVV10+SOC single point with density of states (11 atoms, 48 k-points, 384-point k-mesh for the density of states): 1.8 min on 16 vCPUs (Intel Xeon).", "Together these used 1.9 vCPU-hours."]}}